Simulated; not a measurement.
{"formula": "Ba2CuAgAs2", "space_group": "P-6m2", "property": "spin–orbit splittings at the band edges", "method": {"name": "r²SCAN with spin–orbit coupling", "program": "dft", "known_error": "In our tests on 11 semiconductors with no atom heavier than tellurium, r²SCAN's split-off energies were typically 5% under the measured ones (in Carrier and Wei, arXiv:cond-mat/0403409), while its gaps are usually too narrow, and its spin splittings have had only one test against measurement (Sakano et al., arXiv:1205.3005)."}, "notes": ["The bands, and so the gap, were made self-consistent with spin–orbit coupling, with no atom moved."], "caution": "The crystal's structure or ground state is in some doubt; see the notes after the results.", "values": {"r²SCAN_gap_without_the_coupling_eV": 0.17, "r²SCAN_gap_with_the_coupling_eV": 0.13, "valence_top_at": "Γ", "conduction_bottom_at": "M", "valence_spin_splitting_meV": 0, "valence_spin_splitting_coefficient_α_eV_Å": "under 0.05", "conduction_spin_splitting_meV": 0, "conduction_spin_splitting_coefficient_α_eV_Å": "under 0.05"}, "structure": {"cell": {"a": 4.481, "c": 9.016}, "sites": [["Ba", "2g", 0, 0, 0.2475], ["Cu", "1c", "1/3", "2/3", 0], ["Ag", "1f", "2/3", "1/3", 0.5], ["As", "1d", "1/3", "2/3", 0.5], ["As", "1e", "2/3", "1/3", 0]], "relaxed_in": "r²SCAN+rVV10", "starting_structure": "a calculated one from the Open Quantum Materials Database"}, "ground_state": {"method": "r²SCAN+rVV10", "program": "dft", "energy_above_hull_meV_per_atom": 22, "magnetic_order": "none"}, "notes_on_the_results": {"notes": ["Without the coupling, neither edge is a threefold level that lies clear of the other bands, so no split-off energy is given.", "Spins at the valence edge: the band's two branches lie within 1 meV of each other. Near Γ they have no splitting that is linear in k, or one with a coefficient under 0.05 eV Å. The fit gives about 0.017, which is too small to be resolved here.", "Spins at the conduction edge: the band's two branches lie within 1 meV of each other. Near M they have no splitting that is linear in k, or one with a coefficient under 0.05 eV Å. The fit gives about 0.031, which is too small to be resolved here.", "The remaining notes are on the crystal's structure and ground state.", "In r²SCAN+rVV10, a gap as narrow as this crystal's is often half the real one, or less."]}, "run_times": {"this_property": ["r²SCAN single point, 2 runs (6 atoms): 8 s (75 k-points) and 12 s (324 k-points) on 4 vCPUs (AMD EPYC).", "r²SCAN single point with band energies, 2 runs (6 atoms, 196 k-points): 10 s (bands at 8 k-points) and 23 s (bands at 77 k-points) on 4 vCPUs (AMD EPYC).", "r²SCAN+SOC single point with band energies (6 atoms, 108 k-points, with a search for the band edges over many further k-points): 13 s on 16 vCPUs (AMD EPYC).", "Together these used 7.0 vCPU-minutes."]}}